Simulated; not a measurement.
{"material": "amorphous SiO₂/largely crystalline HfO₂ with an oxide layer of 50% C and 50% Y", "family": "dipole layers between amorphous silica and largely crystalline hafnia", "design": {"dopant": "Y", "codopant": "C", "share": 50}, "added_cations_1e14_per_cm2": {"C": 3.63, "Y": 3.63}, "method": "Learned potentials made this structure. NEP89 quenched the two films, and PET-MAD relaxed them, and then, with every mass set to 25 u, melted the middle of the stack at 5000 K, held it at 3200 K for 4.5 ps, cooled it to 1400 K in 9 ps and then to 100 K, and relaxed it. r²SCAN in our DFT code at 500 eV (PAW, Γ point, dipole correction) then relaxed it for up to 12 steps, towards 0.12 eV/Å. Atoms tagged 0 stayed where the potentials put them, and those tagged 2 moved as one body. The undoped stacks' and crystalline oxides' values were calculated beforehand in our DFT code, with the same PAW files. A threshold shift is the vacuum step of a blank, which is the same stack with a layer of HfO₂, less this stack's. In trials with C alone, no chain of bonds joined the silica to the hafnia in 12 of 16 cells. The shift of such a cell is that of two separate faces with the oxide between them, and not of a bonded gate stack. About half of the carbon was free CO₂.", "check_against_measurements": {"summary": "This method missed its check against measured shifts twice. At first, against the stack with no layer, only three of La, Al, Y, Mg and Sc had the right sign, where four were asked. The blank was brought in after that, and Ti, Ta, Sr and three lanthanides were tried, the last with Y standing in for them in the melt. Differences between layers were then 0.32 V off (root mean square), where 0.25 was allowed and predicting no change gives 0.44. Against the blank, ten of the 11 shifts were too negative, and two of the three measured as positive weren't reproduced. The most negative shift was about twice the largest reported for it, and for the four new elements with negative measured shifts, differences were no better than predicting none. So the check supports a large change's direction, and not its size. Most measured doses are unknown, and two values are inferred from abstracts. The other elements, and the gap, thickness and energy, are unchecked.", "properties": {"threshold shift": {"bar": "missed, with differences between layers 0.32 V off, where 0.25 was allowed and predicting no change gives 0.44, and two of three measured positive shifts not reproduced", "least_change_taken_as_resolved": "0.75 V"}}}, "limits": "There is no silicon channel, gate metal or fixed charge, and the layer was put at the interface by hand. The potentials have no explicit long-range electrostatics. PET-MAD's energies favour large dipoles more than r²SCAN's do, so it probably exaggerates differences between layers. The slab's free faces can set its gap. The melt's height is fixed by an assumed volume for each oxide, which the added thickness mostly repeats.", "zero_of_the_shifts": "The blank only adds HfO₂ to HfO₂, which should shift nothing, yet its vacuum step lies 0.26 ± 0.05 V from that of the stack with no layer, for an unknown cause. So the zero of these shifts is unsure by about that much, and those from the blank were mostly more negative than the measured ones.", "cells": 124, "threshold_shift_V": {"mean": -0.481, "standard_error": 0.088}, "added_thickness_angstrom": {"mean": 3.159, "standard_error": 0.03}, "slab_gap_r2SCAN_plus_HSE06_opening_eV": {"mean": 5.016, "standard_error": 0.055}, "energy_per_cation_from_crystalline_oxide_eV": {"mean": -0.126, "standard_error": 0.035}, "single_cells_shifts_V": [0.2, -1.11, -0.66, -0.45, 1.16, 0.51, 0.16, 0.52, -0.77, -1.01, -1.35, -0.02, -1.62, -0.27, 0.97, -0.93, -0.81, -2.07, -0.48, -1.52, -1.65, -0.23, -0.06, 0.04, 0.29, -0.4, 1.25, -0.81, -1.73, 0.08, -0.55, -0.48, -1.08, -1.3, -3.27, -0.77, 0.59, -1.0, -1.21, -1.85, 0.05, -0.24, 0.04, 0.83, 0.33, -0.02, -0.55, -1.27, -0.17, 0.22, -0.44, 0.3, -1.59, -1.18, -0.46, -1.47, -1.28, -2.08, 0.59, -0.84, -1.62, -1.38, -1.16, -0.67, -0.78, -1.67, -0.4, 0.41, -0.66, -0.53, 1.6, 0.58, -0.8, -0.07, 0.05, -0.31, -2.16, -0.85, -1.41, 0.71, -1.8, -2.14, 0.64, -1.0, 1.69, -1.08, -1.7, -1.66, 0.95, 0.89, 0.44, 1.62, 1.74, -0.19, 1.43, -2.0, 0.37, 0.17, -2.56, -0.03, 0.27, -0.16, -0.16, -0.31, 0.25, -0.33, 0.05, -1.61, -0.96, -0.2, 0.88, -0.27, -0.09, -1.78, -1.96, -0.52, -0.66, -0.84, -1.15, -1.03, -0.09, -1.46, 1.12, -0.31], "report": "Means over 124 cells, each ± its standard error. Learned potentials melted, quenched and relaxed them, and r²SCAN relaxed their middles further.\nLeft out: 3 because an atom of the melt reached an outer face; 1 because the gap was under 0.2 eV.\nThreshold shift from the blank: −0.48 ± 0.09 V. Single cells scatter by 0.97 V, with quartiles of −1.16, −0.46 and +0.16 V.\nThat is a dipole of −0.18 ± 0.03 D for each added cation, counted positive where the hafnia's side is positive.\nFrom the stack with no layer, the shift would be −0.22 ± 0.09 V. The check against measurements didn't settle which zero is better.\nFormal ionic charges on the same atoms, with no electronic screening, would give −0.25 ± 0.32 V from the blank.\nIn 4 of the cells, HSE06 at fixed atoms moves the shift by +0.00 ± 0.02 V. That isn't included.\nNo measured shift was compared for C.\nMeasured with Y alone, in other stacks: −0.14 V for 0.1 nm of its oxide, and −0.22 V for 0.7 nm (Zheng et al., IEEE Transactions on Electron Devices, 2022).\nC: effective coordination number 2.6, with C–O bonds of 1.23 Å. Of its oxygens, 7% also bind Si and 34% Hf. Its depths have a standard deviation of 1.5 Å.\nY: effective coordination number 5.2, with Y–O bonds of 2.25 Å. Of its oxygens, 27% also bind Si and 56% Hf. Its depths have a standard deviation of 2.0 Å.\nAgainst the stack with no layer, Si–O–Si bridges change by +1.0 ± 0.2 a cell, and oxygens on just one Si by −2.0 ± 0.3. Against the blank, whose HfO₂ itself opens about two bridges, they change by +3.0 ± 0.2 and −6.0 ± 0.3.\nThickness added to the stack with no layer: +3.16 ± 0.03 Å. The melt was held 3.23 Å taller, by an assumed 44.5 Å³ for each added cation with its oxygen, so this thickness mostly repeats an input.\nGap of the whole slab: 5.02 ± 0.05 eV, against 5.09 in the blank. It is r²SCAN's mean of 3.94 eV, plus the 1.08 eV that HSE06 adds in 4 of the cells.\nIn r²SCAN the highest filled state lies 95% on O, with 31% in the two unmelted outer layers. In r²SCAN the lowest empty state lies 47% on O, 42% on Hf, 6% on Si, with 63% in the two unmelted outer layers. A state's shares are as our DFT code divides it among the atoms, and another division would give other shares.\nEnergy to take in a cation from CO₂ (space group 205, relaxed in r²SCAN in VASP) and Y₂O₃ (space group 206, relaxed in r²SCAN in VASP): −0.13 ± 0.03 eV. It includes what the fast quench leaves in the glass.\nIn trials with C alone, no chain of bonds joined the silica to the hafnia in 12 of 16 cells. The shift of such a cell is that of two separate faces with the oxide between them, and not of a bonded gate stack. About half of the carbon was free CO₂.\nr²SCAN's root mean square force on the melted atoms was 0.23 eV/Å before it relaxed them. The largest force left in a cell has a median of 0.33 eV/Å, and is at most 3.34.", "run_times": ["melt and quench of 2 cells with the learned potential PET-MAD, 64 runs (166 atoms): 2,106 to 6,745 s each on 4 vCPUs (AMD EPYC, Intel Xeon).", "r²SCAN relaxation in our DFT code, 125 runs (166 atoms): 161 to 999 s each on 16 vCPUs (AMD EPYC, Intel Xeon).", "HSE06 single point in our DFT code, 4 runs (166 atoms): 435 to 1,223 s each on 16 vCPUs (AMD EPYC, Intel Xeon)."]}